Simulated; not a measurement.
{"formula": "GdPd2In", "space_group": "Fm-3m", "property": "orbital make-up of the electronic states", "method": {"name": "r²SCAN, with Löwdin's projections of the states", "program": "our DFT code", "known_error": "In our tests on 61 crystals, our DFT code and VASP agreed within 0.05 eV on a centre and 1 point on a share nine times in ten, but another choice of orbitals often changes a share by 10 to 60% of itself, and typically moves a centre by 0.1 eV, or by 0.3 for an early metal's d and 0.7 for a metal's p."}, "notes": ["Our DFT code projects the states on free atoms' orbitals, made orthogonal by Löwdin's method, and our own script averages over energy, so counts and shares are approximate.", "A shell's centre is the mean energy of the middle 80% of its filled states, over all its element's atoms, and its marks are the means around their 10% and 90% points. Its count includes its share of the bonds, so a formally empty shell has one too.", "r²SCAN puts Gd's filled 4f states about 3 eV too high, and its empty ones too low.", "Energies are from the Fermi level, and states are counted down to −12 eV, or −17 for Gd 5d, In 5s and In 5p. A shell may have gaps between its marks, so its centre is a mean and needn't be a level. Weight in a distant band can pull a mark far out, and the centre too.", "Densities of states are of both spins, and are converged to about 5%, except beside narrow peaks and in dips. Those at the Fermi level are averaged over about 0.1 eV, so beside a steep edge they take in its tail.", "The rest of the states lies in shells that aren't named, such as most elements' outer s, or in no orbital, as between the atoms. Most metals' empty p shells aren't projected on, so their neighbours' counts and shares take in part of that weight.", "The d shell of Gd is wide enough to take in part of the neighbours' states, so its weight in the filled states and at the Fermi level can be too high.", "These states are calculated without spin–orbit coupling, which would split Gd 4f and In 5p.", "The remaining notes are on the crystal's structure and ground state.", "A real form can lie above another if it is made at high pressure or temperature. DFT can also misrank two forms, as r²SCAN puts rutile above anatase, and hcp Co above bcc.", "r²SCAN can choose the wrong magnetic order in a metal."], "structure": {"cell": {"a": 6.794}, "sites": [["Gd", "4a", 0, 0, 0], ["Pd", "8c", 0.25, 0.25, 0.25], ["In", "4b", 0.5, 0.5, 0.5]], "relaxed_in": "r²SCAN", "starting_structure": "a measured one from the Crystallography Open Database"}, "values": {"filled_shells": {"Gd 5d": {"electrons_per_atom": 2.1, "centre_eV": -2.77, "lower_mark_eV": -5.7, "upper_mark_eV": -0.3}, "Gd 4f": {"electrons_per_atom": 7.1, "centre_eV": -5.18, "lower_mark_eV": -5.2, "upper_mark_eV": -5.1}, "Pd 4d": {"electrons_per_atom": 9.3, "centre_eV": -3.12, "lower_mark_eV": -4.2, "upper_mark_eV": -2.0}, "In 5s": {"electrons_per_atom": 1.2, "centre_eV": -5.88, "lower_mark_eV": -7.3, "upper_mark_eV": -1.5}, "In 5p": {"electrons_per_atom": 2.2, "centre_eV": -2.62, "lower_mark_eV": -4.6, "upper_mark_eV": -0.3}}, "states_at_the_fermi_level_per_eV_per_atom": 0.52, "mean_states_per_eV_per_atom_in_ranges_from_the_fermi_level": {"−1.5 to 0 eV": 0.46, "−0.3 to 0 eV": 0.57, "0 to 0.3 eV": 0.51, "0 to 1.5 eV": 0.43}, "shares_at_the_fermi_level_percent": {"In 5p": 33, "Gd 5d": 31, "Pd 4d": 22, "In 5s": 2, "Gd 4f": 1, "the rest": 11}, "states_at_the_fermi_level_per_eV_per_atom_of_its_element": {"Gd 5d": 0.64, "Gd 4f": 0.021, "Pd 4d": 0.23, "In 5s": 0.045, "In 5p": 0.68}}, "ground_state": {"method": "r²SCAN", "program": "our DFT code", "energy_above_hull_meV_per_atom": 30, "magnetic_order": "antiferromagnetic"}, "notes_on_the_results": {"notes": ["Within 1.5 eV of the Fermi level the density of states, per eV and atom and averaged over about 0.1 eV, is highest (0.69) at −0.70 eV. It stays above half of that from −0.97 to +1.03 eV. Within 1.5 eV of the Fermi level it is lowest (0.22) at −1.20 eV.", "The remaining notes are on the crystal's structure and ground state.", "The crystal lies 30 meV per atom above another structure of this formula, one built by analogy in space group P6_3/mmc."]}, "run_times": {"this_property": ["Our DFT code, r²SCAN single point with density of states (8 atoms, 384 k-points, 1,960-point k-mesh for the density of states, spin-polarised): 35 s on 16 vCPUs (AMD EPYC)."]}}